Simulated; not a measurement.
{"formula": "Au2O(SeO3)2", "space_group": "Pba2", "property": "Seebeck coefficient against doping and temperature", "of": {"carriers": "electrons"}, "method": {"name": "Boltzmann equation at a constant relaxation time, on HSE06's bands with spin–orbit coupling, as our own script fitted them to its levels and r²SCAN's", "program": "The DFT code and BoltzTraP2 26.3.1", "known_error": "In our only tests with gaps over 1 eV in r²SCAN, on three oxides and TiCoSb, whose gaps reach 2.2 eV, it fell short of all 14 measured coefficients, typically by a third. Our checks add no k-points between the lines that a note describes, so a value can occasionally be off by several times what they show, above all where many bands cross near an edge, as in a supercell."}, "notes": ["Each mass is that of one parabolic band with as many electrons and the same conductivity or Seebeck coefficient.", "The values without an axis are for grains of all orientations side by side.", "While one sign of carrier conducts, the coefficient depends on how the relaxation time changes with energy, and not on its length. The second set of values has scattering in proportion to the density of states, which in doped crystals missed measurements by more, nearly always falling short, and sometimes had the wrong sign.", "The highest power factor is sought among the dopings of 10¹⁷ to 10²¹ per cm³ that give the coefficient the carriers' own sign, and leave the Fermi level within 0.5 eV of the gap.", "Doping only moves the Fermi level in the static crystal's bands, which is crude at 10²¹ per cm³. Phonon drag and polarons are left out, and whether the crystal can be so doped or so heated isn't calculated.", "The remaining notes are on the crystal's structure and ground state.", "In our tests on compounds of Rh, Ir, Pd, Pt or Au with oxygen or a halogen, the gap in r²SCAN+rVV10 was typically 30 to 50% narrower than HSE06's, which may itself be too wide."], "structure": {"cell": {"a": 6.911, "b": 11.419, "c": 3.977}, "sites": [["Au", "4c", 0.1927, 0.0645, 0], ["Se", "4c", 0.1059, 0.3271, 0.2644], ["O", "2a", 0, 0, 0.6879], ["O", "4c", 0.0324, 0.2107, 0.0148], ["O", "4c", 0.1223, 0.6247, 0.3614], ["O", "4c", 0.1587, 0.4173, 0.9298]], "relaxed_in": "r²SCAN+rVV10", "starting_structure": "a calculated one from the Materials Project"}, "values": {"net_doping_per_cm3": [1e+18, 1e+19, 1e+20, 1e+21], "seebeck_coefficient_microvolt_per_K": {"300 K": [-503, -307, -133, -42], "600 K": [-602, -404, -216, -82], "900 K": [-665, -468, -275, -116]}, "seebeck_coefficient_with_scattering_by_density_of_states_microvolt_per_K": {"300 K": [-451, -256, -87, 2], "600 K": [-537, -340, -152, -9], "900 K": [-591, -393, -200, -34]}, "seebeck_coefficient_by_axis_microvolt_per_K": {"a": {"300 K": [-501, -305, -131, -36], "600 K": [-595, -398, -208, -68], "900 K": [-652, -455, -261, -97]}, "b": {"300 K": [-505, -310, -135, -47], "600 K": [-608, -411, -223, -92], "900 K": [-676, -478, -286, -128]}, "c": {"300 K": [-499, -303, -128, -32], "600 K": [-592, -394, -205, -64], "900 K": [-649, -451, -258, -94]}}, "conductivity_over_relaxation_time_1e18_per_ohm_m_s": {"300 K": [0.027, 0.27, 2.5, 18], "600 K": [0.024, 0.24, 2.3, 17], "900 K": [0.02, 0.2, 1.9, 14]}, "conductivity_over_relaxation_time_by_axis_1e18_per_ohm_m_s": {"a": {"300 K": [0.024, 0.24, 2.2, 14], "600 K": [0.02, 0.2, 1.9, 13], "900 K": [0.016, 0.16, 1.5, 11]}, "b": {"300 K": [0.043, 0.43, 4.1, 33], "600 K": [0.039, 0.39, 3.8, 30], "900 K": [0.034, 0.34, 3.3, 27]}, "c": {"300 K": [0.014, 0.14, 1.3, 7.8], "600 K": [0.012, 0.12, 1.1, 7.0], "900 K": [0.0092, 0.092, 0.87, 5.8]}}, "fermi_level_above_the_conduction_band_bottom_eV": {"300 K": [-0.09, -0.02, 0.06, 0.26], "600 K": [-0.23, -0.11, 0.02, 0.24], "900 K": [-0.41, -0.23, -0.04, 0.2]}, "conductivity_mass_in_electron_masses": {"300 K": [1.0, 1.0, 1.1, 1.6], "600 K": [1.2, 1.2, 1.2, 1.7], "900 K": [1.4, 1.4, 1.5, 2.0]}, "seebeck_mass_in_electron_masses": {"300 K": [1.1, 1.1, 1.1, 1.4], "600 K": [1.2, 1.2, 1.2, 1.4], "900 K": [1.3, 1.3, 1.3, 1.4]}, "highest_power_factor_over_relaxation_time_1e10_W_per_m_K2_s": {"300 K": 4.5, "600 K": 12, "900 K": 20}, "doping_at_that_power_factor_per_cm3": {"300 K": 1e+20, "600 K": 3e+20, "900 K": 5e+20}, "seebeck_coefficient_at_that_power_factor_microvolt_per_K": {"300 K": -130, "600 K": -133, "900 K": -152}, "gap_of_these_bands_eV": 3.03}, "ground_state": {"method": "r²SCAN+rVV10", "program": "dft", "energy_above_hull_meV_per_atom": 5, "magnetic_order": "none"}, "notes_on_the_results": {"notes": ["The bands are r²SCAN's, corrected by a fit to HSE06's own levels at 38 k-points. Near the edges the fit misses a point that is left out of it by about 5 meV, on average.", "The bands have a gap of 3.03 eV, against a gap of 1.72 eV in r²SCAN with spin–orbit coupling.", "Within 0.3 eV of their bottom, the conduction bands have minima at the zone-boundary point k = (0, 0, 0.5) (one valley). Here k is in the reciprocal axes of the conventional cell. Valleys with a barrier of under 15 meV between them count as one. Where two bands cross, the interpolation can make the crossing look like a valley.", "The sums count the calculated bands' states within 1.2 eV of the band edges, with BoltzTraP2's limit on the Fermi function's argument (fd._FD_XMAX) set to 60. For the second set, our script finds the mean squared velocity at each energy in bins of 0.005 meV, on up to eight randomly shifted k-meshes.", "BoltzTraP2 interpolated the bands from 657 k-points that symmetry leaves distinct, and misses further points near the edges by about 1 meV. The crystal's lattice planes lie up to 11.4 Å apart, so each k-point near a band edge was put on a line of 16 across the zone, at right angles to those planes. As a check, the sums were repeated with lines of half as many, and with a Fourier series that is smoother from one line to the next, each time with other random shifts. That changes the given tables of Seebeck coefficients and conductivities by 2% or less, with a coefficient's size taken as at least 86 μV/K and at most 500."]}, "run_times": {"this_property": ["r²SCAN single point, 2 runs (22 atoms): 20 s (30 k-points) and 49 s (120 k-points) on 4 vCPUs (AMD EPYC).", "r²SCAN single point with band energies (22 atoms, 30 k-points, bands at 72 k-points): 19 s on 16 vCPUs (AMD EPYC).", "r²SCAN single point with band energies, 2 runs (22 atoms, 30 k-points): 22 s (bands at 8 k-points) and 32 s (bands at 26 k-points) on 4 vCPUs (AMD EPYC).", "r²SCAN+SOC single point with band energies, 7 runs (22 atoms, 30 k-points): from 24 s (bands at 8 k-points) to 60 s (bands at 43 k-points) on 16 vCPUs (AMD EPYC), summing to 4.5 min.", "Gaussian-process model of a hybrid's correction to the bands, 3 runs: 1 to 2 s each on 4 vCPUs (AMD EPYC), summing to 5 s.", "HSE06+SOC single point with band energies, 5 runs (22 atoms, 18 k-points, bands at 6 k-points, light settings): 1.7 to 2.0 min each on 32 vCPUs (AMD EPYC), summing to 9.3 min.", "r²SCAN+SOC single point with band energies, 8 runs (22 atoms, 30 k-points): from 2.9 min to 4.2 min (both of those: bands at 67 k-points) on 16 vCPUs (Intel Xeon), summing to 27 min.", "BoltzTraP2, band interpolation and Boltzmann transport, 3 runs (22 atoms, 32 bands): from 40 s (355 irreducible k-points) to 50 s (657 irreducible k-points) on 4 vCPUs (AMD EPYC), summing to 2.3 min.", "BoltzTraP2, band interpolation and search for valleys (22 atoms, 32 bands, 128 irreducible k-points): 4 s on 4 vCPUs (AMD EPYC).", "Together these used 14 vCPU-hours."]}}